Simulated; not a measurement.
{"formula": "LiV(SO4)2", "space_group": "P1", "property": "magnetic ground state among collinear orders", "method": {"name": "r²SCAN+U (U = 1 eV on V)", "program": "dft", "known_error": "On oxides and halides with a U in our tests, it told rightly whether a magnet has a net moment or is an antiferromagnet in 158 of 184, missed measured ordered moments by 0.3 μB on average, and gave an order to 10 of 11 that really have none. Its competing phases and elements may have used any of our builds. Put on one zero, their energies agreed within 0.13 meV per atom in nine of ten, but about one magnetic run in fifty ended in another state."}, "notes": ["The moments are spins alone, and a site's is that within a sphere whose radius is about 0.4 of its atom's shortest bond.", "A label such as V1 counts that element's sites, in the structure's order.", "In our tests on oxides, the gap in r²SCAN with a U missed measured ones by 0.5 eV on average, and was about as often too wide as too narrow."], "caution": "Some of these results are doubtful; see the notes after them.", "structure": {"cell": {"a": 8.29, "b": 8.285, "c": 8.891, "alpha": 90.56, "beta": 117.31, "gamma": 119.81}, "sites": [["Li", "1a", 0, 0, 0], ["Li", "1a", 0.1496, 0.7597, 0.1035], ["Li", "1a", 0.3795, 0.375, 0.1064], ["V", "1a", 0.0531, 0.5134, 0.5378], ["V", "1a", 0.6342, 0.3069, 0.9129], ["V", "1a", 0.6303, 0.8104, 0.4118], ["S", "1a", 0.1248, 0.4153, 0.2145], ["S", "1a", 0.137, 0.2038, 0.7246], ["S", "1a", 0.5426, 0.9052, 0.7125], ["S", "1a", 0.5629, 0.1262, 0.2201], ["S", "1a", 0.8261, 0.6877, 0.2176], ["S", "1a", 0.8416, 0.6194, 0.7236], ["O", "1a", 0.0167, 0.8, 0.8727], ["O", "1a", 0.0479, 0.2153, 0.1561], ["O", "1a", 0.1155, 0.2075, 0.8783], ["O", "1a", 0.1587, 0.4705, 0.3887], ["O", "1a", 0.1984, 0.3928, 0.6878], ["O", "1a", 0.3089, 0.1703, 0.758], ["O", "1a", 0.3231, 0.7795, 0.6885], ["O", "1a", 0.3434, 0.5473, 0.2314], ["O", "1a", 0.3955, 0.1624, 0.1829], ["O", "1a", 0.4772, 0.9205, 0.2244], ["O", "1a", 0.5114, 0.8682, 0.5315], ["O", "1a", 0.6171, 0.1488, 0.0807], ["O", "1a", 0.6233, 0.1129, 0.7677], ["O", "1a", 0.6383, 0.4966, 0.0707], ["O", "1a", 0.6802, 0.4833, 0.7686], ["O", "1a", 0.6919, 0.8621, 0.836], ["O", "1a", 0.7165, 0.6516, 0.5595], ["O", "1a", 0.7221, 0.7769, 0.2457], ["O", "1a", 0.7648, 0.2549, 0.3952], ["O", "1a", 0.9309, 0.0456, 0.5653], ["O", "1a", 0.9386, 0.5247, 0.6912], ["O", "1a", 0.9318, 0.6427, 0.3794], ["O", "1a", 0.9771, 0.4668, 0.082], ["O", "1a", 0.9811, 0.8135, 0.1696]], "relaxed_in": "r²SCAN+U (U = 1 eV on V)", "starting_structure": "a calculated one from the Materials Project"}, "values": {"magnetic_order": "ferromagnetic", "kind_of_order_is_decided_in_this_method": true, "net_moment_μB_per_formula_unit": 2.0, "magnetisation_T": 0.16, "site_moments_μB": {"V1": 1.56, "V2": 1.55, "V3": 1.54}, "list_of_orders": [{"order": "parallel spins", "energy_meV_per_magnetic_atom": 0}, {"order": "spins opposed in none of the V1–V2 pairs at 4.70 Å, half of the V1–V3 pairs at 4.84 Å, none at 4.96 Å and 1/3 of the V1–V2 pairs at 5.56 Å", "energy_meV_per_magnetic_atom": 0.9}, {"order": "spins opposed in all of the V1–V2 pairs at 4.70 Å, none of the V1–V3 pairs at 4.84 Å, none at 4.96 Å and none of the V1–V2 pairs at 5.56 Å", "energy_meV_per_magnetic_atom": 1.1}]}, "ground_state": {"method": "r²SCAN+U", "program": "dft", "energy_above_hull_meV_per_atom": 16}, "notes_on_the_results": {"notes": ["By their coarse meshes of k-points, the list's energies can be several meV off.", "This is the lowest state found from 33 collinear starts. The list's distances and energies, per V, are from rougher runs with fewer k-points, on the structure relaxed from parallel spins. With the full k-points, and relaxed only where that promised a gain, the best other state lies 0.9 meV per V higher. The list leaves out further states, from +1.2 up.", "The electrons with a U may settle in several states, and this is the lowest that a search found in this cell."]}}